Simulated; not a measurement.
{"formula": "K2PtNpO6", "space_group": "I4/mmm", "property": "magnetic ground state among collinear orders", "method": {"name": "r²SCAN", "program": "dft", "known_error": "On compounds of Ce, Yb and the actinides in our tests, it told rightly whether a magnet has a net moment or is an antiferromagnet in 29 of 41, and gave moments to 30 of 43 that have no magnetic order."}, "notes": ["The moments are spins alone, and a site's is that within a sphere whose radius is about 0.4 of its atom's shortest bond.", "A label such as O1 counts that element's sites, in the structure's order.", "The values with spin–orbit coupling rest on a further run, with no atom moved and the spins started along c. All the others leave it out.", "A partly filled 5f shell has several states in r²SCAN, and a calculation can end in one that is up to 0.1 eV per atom above the lowest, with another gap and another ranking of the magnetic orders.", "The moments on neptunium are the spins alone, without the orbital moment, which opposes the spin and is usually as large or larger. The real moments on neptunium, and their order, may be quite different, or they may vanish.", "Without a U, r²SCAN can turn an insulating oxide or halide with moments into a metal.", "The magnetic orders were compared without spin–orbit coupling, which is strong on Pt, and can change which is lowest.", "r²SCAN can give a metal moments that are too large, or that the real one lacks, and can choose the wrong order."], "caution": "Some of these results are doubtful; see the notes after them.", "values": {"magnetic_order": "ferrimagnetic", "kind_of_order_is_decided_in_this_method": true, "net_moment_μB_per_formula_unit": 1.0, "magnetisation_T": 0.073, "site_moments_μB": {"Pt": 0.48, "Np": -0.42, "O1": 0.06, "O2": 0.19}, "spin_polarisation_at_fermi_level_percent": -93, "with_spin_orbit": {"sizes_of_spin_moments_μB": {"Pt": 0.32, "Np": 0.26, "O": 0.1}, "net_spin_moment_μB_per_formula_unit": 0.69}, "without_it_on_the_same_k_points": {"sizes_of_spin_moments_μB": {"Pt": 0.48, "Np": 0.44, "O": {"from": 0.06, "to": 0.19}}, "net_spin_moment_μB_per_formula_unit": 1.0}, "list_of_orders": [{"order": "the ground state's order (spins opposed in all of the Np–Pt pairs at 4.04 Å, all at 4.91 Å, none of the Pt–Pt pairs at 5.71 Å and none of the Np–Np pairs at 5.71 Å)", "energy_meV_per_magnetic_atom": 0}, {"order": "spins opposed in all of the Np–Pt pairs at 4.04 Å, none at 4.91 Å, none of the Pt–Pt pairs at 5.71 Å and none of the Np–Np pairs at 5.71 Å", "energy_meV_per_magnetic_atom": 1.9}, {"order": "spins opposed in all of the Np–Np pairs at 5.71 Å (0.1 μB on Pt and 0.3 μB on Np)", "energy_meV_per_magnetic_atom": 21}]}, "structure": {"cell": {"a": 5.713, "c": 9.814}, "sites": [["K", "4d", 0, 0.5, 0.25], ["Pt", "2a", 0, 0, 0], ["Np", "2b", 0, 0, 0.5], ["O", "4e", 0, 0, 0.3116], ["O", "8h", 0.2374, 0.2374, 0]], "relaxed_in": "r²SCAN", "starting_structure": "a calculated one from the Alexandria database"}, "ground_state": {"method": "r²SCAN", "program": "dft", "energy_above_hull_meV_per_atom": 115}, "notes_on_the_results": {"notes": ["By their coarse meshes of k-points, the list's energies can be several meV off.", "The polarisation is averaged over about 0.1 eV, and is negative since it favours the minority spin.", "Spins are opposed in all of the Np–Pt pairs at 4.04 Å and in all at 4.91 Å. The pairs that O bridges at over 140° are Np–O–Pt at 4.04 Å (180°), all opposed.", "This is the lowest state found from 12 collinear starts. The list's distances and energies, per Pt or Np atom, are from rougher runs with fewer k-points, on the structure relaxed from parallel spins. Some spins of a parallel start turned over by themselves, so there is no relaxed parallel state to compare with. The list leaves out further states, from +31 up.", "The majority spin has a gap of 0.48 eV, with the Fermi level within 0.05 eV of its lower edge. r²SCAN puts the filled 5f levels of neptunium too high and the empty ones too low, which can close a gap, and then makes its magnetic order and spin polarisation unreliable."]}}